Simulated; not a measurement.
{"formula": "BaSO4", "space_group": "Pnma", "property": "relaxed structure and ground state", "method": {"name": "AM05", "program": "VASP 6.6.1", "in_general": "The crystal is relaxed with density functional theory in VASP, a plane-wave PAW code, using AM05, a GGA functional, with spin. DFT starts from a learned potential's guess (PET-MAD or PET-OMat) where that lies near the starting structure, and from the starting structure too where the guess goes far. A few collinear magnetic orders are tried wherever a moment survives, and the relaxation keeps the starting symmetry unless such an order lowers it. All this is at 0 K, for perfectly ordered crystals, without zero-point energy, spin–orbit coupling, a Hubbard U or long-range dispersion forces. VASP gives the energies, forces and stresses, and our own optimiser moves the atoms and the cell, with the stress corrected for the finite cutoff."}, "structure": {"cell": {"a": 8.906, "b": 5.476, "c": 7.188}, "sites": [["Ba", "4c", 0.1856, 0.25, 0.1562], ["S", "4c", 0.062, 0.25, 0.6903], ["O", "4c", 0.1821, 0.25, 0.547], ["O", "4c", 0.41, 0.25, 0.8909], ["O", "8d", 0.0808, 0.0288, 0.8112]], "relaxed_in": "AM05", "starting_structure": "a measured one from the Crystallography Open Database", "before_relaxation": {"space_group": "Pnma", "cell": {"a": 8.881, "b": 5.454, "c": 7.157}, "sites": [["Ba", "4c", 0.1845, 0.25, 0.1584], ["S", "4c", 0.0625, 0.25, 0.691], ["O", "4c", 0.1824, 0.25, 0.5501], ["O", "4c", 0.412, 0.25, 0.8927], ["O", "8d", 0.0806, 0.0301, 0.8111]]}}, "values": {"volume_Å3_per_atom": 14.61, "density_g_per_cm3": 4.42, "band_gap_eV": 6.23, "least_direct_gap_eV": 6.3, "magnetic_order": "none"}, "measured": ["Measured at 293 K: a = 8.881 Å, b = 5.454 Å and c = 7.157 Å (Paulsen et al., Zeitschrift für Kristallographie - New Crystal Structures, 2023; COD 8107510). The relaxed volume is 1.1% larger. In the measured cell, the relaxed fractional coordinates put every atom within 0.03 Å of its measured place."], "notes_on_the_results": {"notes": ["Relaxed BaSO₄: space group Pnma, 24 atoms in the primitive cell, 14.61 Å³ per atom, 4.42 g/cm³", "Neighbours: Ba has 12 O at 2.76 to 3.33 Å. S has 4 O (1 at 1.47, 1 at 1.49 and 2 at 1.50 Å). O1 has 1 S at 1.49 Å and 3 Ba (1 at 2.81 and 2 at 3.08 Å). O2 has 1 S at 1.47 Å and 3 Ba (1 at 2.76 and 2 at 3.33 Å). O3 has 1 S at 1.50 Å and 3 Ba (1 at 2.81, 1 at 2.83 and 1 at 2.91 Å). The shortest Ba–S distance is 3.53 Å.", "Elemental S couldn't be calculated in AM05, so there is no formation energy.", "Elemental O couldn't be calculated in AM05, so there is no formation energy.", "Magnetism: no moments survive from a start with parallel spins.", "Band gap (AM05): 6.23 eV, indirect, from a point near k = (0, 0, 0.33) to Γ. At their nearest, the two edges' k-points lie 0.29 Å⁻¹ apart. The least direct gap is 6.30 eV, at Γ. Here k is in the reciprocal axes of the conventional cell."]}, "run_times": {"this_calculation": ["The learned potential PET-MAD, first guess at the structure, which DFT may not use (24 atoms): 11 s on 4 vCPUs (Intel Xeon).", "VASP, AM05 single point, 2 runs (24 atoms): 1.7 min (18 k-points, spin-polarised, light settings) and 2.2 min (72 k-points) on 32 vCPUs (AMD EPYC).", "The learned potential PET-OMat, finite-difference Hessian to precondition DFT's relaxation (24 atoms): 11 s on 4 vCPUs (AMD EPYC).", "VASP, AM05 relaxation (24 atoms, 18 k-points, 3 steps): 3.2 min on 32 vCPUs (AMD EPYC).", "VASP, AM05 single point with band energies (24 atoms, 36 k-points, bands at 68 k-points): 2.8 min on 32 vCPUs (AMD EPYC).", "Together these used 5.3 vCPU-hours."]}}